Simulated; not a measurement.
{"formula": "Hg3(AsO4)Cl", "space_group": "P2_13", "property": "elastic stiffness", "method": {"name": "r²SCAN, from the stresses under small strains with the atoms relaxed, at 0 K", "program": "dft", "known_error": "In our tests of r²SCAN on semiconductors and insulators without moments, the bulk modulus was typically 6% from the measured one (167 crystals), and the shear modulus 4%, mostly too high (57)."}, "notes": ["The values leave out spin–orbit coupling.", "The remaining notes are on the crystal's structure and ground state.", "The gap in r²SCAN is typically 20 to 30% too narrow, by our tests."], "caution": "Some of these results are doubtful; see the notes after them.", "values": {"bulk_modulus_GPa": null, "shear_modulus_GPa": null, "young_modulus_GPa": null, "poisson_ratio": null, "elastically_stable": null, "elastic_constants_GPa": null, "density_g_per_cm3": 8.5}, "structure": {"cell": {"a": 8.464}, "sites": [["Hg", "12b", 0.0539, 0.3995, 0.3542], ["As", "4a", 0.4807, 0.4807, 0.4807], ["O", "4a", 0.3665, 0.3665, 0.3665], ["O", "12b", 0.1006, 0.1264, 0.3965], ["Cl", "4a", 0.7336, 0.7336, 0.7336]], "relaxed_in": "r²SCAN", "starting_structure": "a measured one from the Crystallography Open Database"}, "ground_state": {"method": "r²SCAN", "program": "dft", "energy_above_hull_meV_per_atom": 0, "magnetic_order": "none"}, "notes_on_the_results": {"notes": ["A strain of about 1% moves atoms by up to 0.21 Å, too far for the stresses to be taken as linear in it, so there are no reliable elastic constants. The crystal is very soft along that motion, or unstable. Atoms of the site Hg move furthest, one of them roughly along [201], under the strain ε₂ = +1%, ε₅ = −1.5%.", "A linear fit to the stresses all the same gives, in GPa, C₁₁ = 63.1, C₁₂ = 57.4, C₄₄ = 3.3 (atoms relaxed under strains of about 1%). Hill's mean of those gives a bulk modulus of 59.3 GPa and a shear modulus of 3.1 GPa. These numbers may be far off, and don't count as results."]}, "run_times": {"this_property": ["r²SCAN relaxation in a fixed cell for the elastic constants, 2 runs (36 atoms, 32 k-points, 8 steps): 97 s to 1.7 min each on 16 vCPUs (AMD EPYC)."]}}